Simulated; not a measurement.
{"formula": "SnO2", "space_group": "I4_1/amd", "property": "orbital make-up of the electronic states", "method": {"name": "r²SCAN, with Löwdin's projections of the states", "program": "our DFT code", "known_error": "In our tests on 61 crystals, our DFT code and VASP agreed within 0.05 eV on a centre and 1 point on a share nine times in ten, but another choice of orbitals often changes a share by 10 to 60% of itself, and typically moves a centre by 0.1 eV, or by 0.3 for an early metal's d and 0.7 for a metal's p."}, "notes": ["Our DFT code projects the states on free atoms' orbitals, made orthogonal by Löwdin's method, and our own script averages over energy, so counts and shares are approximate.", "A shell's centre is the mean energy of the middle 80% of its filled states, over all its element's atoms, and its marks are the means around their 10% and 90% points. Its count includes its share of the bonds, so a formally empty shell has one too.", "What a shell has below the lowest energy that is counted, as in the 2s bands of N, O and F, is left out, so its count can be short.", "Energies are from the valence-band top, and states are counted down to −12 eV, or −17 for Sn 5s. A shell may have gaps between its marks, so its centre is a mean and needn't be a level. Weight in a distant band can pull a mark far out, and the centre too.", "The shares of the highest filled and the lowest empty state are means over any states that are degenerate with them. Those within 0.3 eV can differ, since a flatter band nearby can outweigh that state.", "The rest of the states lies in shells that aren't named, such as most elements' outer s, or in no orbital, as between the atoms.", "These states are calculated without spin–orbit coupling, which would split Sn 5p.", "The remaining notes are on the crystal's structure and ground state.", "The gap of an oxide of Zn, Cd, In or tetravalent Sn in r²SCAN is often half the real one."], "values": {"filled_shells": {"Sn 5s": {"electrons_per_atom": 0.6, "centre_eV": -6.15, "lower_mark_eV": -7.4, "upper_mark_eV": -3.5}, "Sn 5p": {"electrons_per_atom": 0.9, "centre_eV": -3.34, "lower_mark_eV": -5.1, "upper_mark_eV": -1.6}, "O 2p": {"electrons_per_atom": 5.0, "centre_eV": -1.93, "lower_mark_eV": -5.3, "upper_mark_eV": -0.3}}, "shares_within_0.3_eV_of_the_valence_band_top_percent": {"O 2p": 98, "the rest": 1}, "shares_within_0.3_eV_of_the_conduction_band_bottom_percent": {"Sn 5s": 63, "O 2p": 9, "Sn 5p": 2, "the rest": 26}, "shares_of_the_highest_filled_state_percent": {"O 2p": 98, "the rest": 1}, "shares_of_the_lowest_empty_state_percent": {"Sn 5s": 68, "O 2p": 5, "the rest": 27}}, "structure": {"origin_choice": 2, "cell": {"a": 3.999, "c": 10.202}, "sites": [["Sn", "4a", 0, 0.75, 0.125], ["O", "8e", 0, 0.25, 0.0787]], "relaxed_in": "r²SCAN", "starting_structure": "a calculated one from the Alexandria database"}, "ground_state": {"method": "r²SCAN", "program": "our DFT code", "energy_above_hull_meV_per_atom": 86, "magnetic_order": "none"}, "notes_on_the_results": {"notes": ["The remaining notes are on the crystal's structure and ground state.", "The crystal lies 86 meV per atom above another structure of this formula, one from the Materials Project in space group P4_2/mnm."]}, "run_times": {"this_property": ["Our DFT code, r²SCAN single point with density of states (6 atoms, 7×7×7 k-mesh, 15×15×15 k-mesh for the density of states): 14 s on 4 vCPUs (AMD EPYC)."]}}